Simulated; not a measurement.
{"formula": "Sr3BiN", "space_group": "P6_3/mmc", "property": "lattice thermal conductivity", "of": {"temperature_K": 600}, "method": {"name": "the phonons' Boltzmann equation with three-phonon, four-phonon and isotope scattering, and wave-like tunnelling between branches, on forces from r²SCAN+rVV10", "program": "The DFT code, phono3py 4.13 and FourPhonon 1.3, with our own scripts for the force constants", "known_error": "In our test of r²SCAN near 300 K on 7 crystals with such strongly damped phonons, it was typically a factor of 1.4 from the measured value, and mostly too low."}, "notes": ["The crystal is taken as perfectly ordered, and any mixing of its elements on one kind of site, as in a solid solution, would usually lower the conductivity, and greatly if their masses differ widely.", "The conductivity is a mean over directions, for the perfect lattice as it is at 0 K, whether or not that survives to this temperature.", "The force constants were fitted to the forces in 68 randomly displaced supercells, with Born charges found by perturbation theory with r²SCAN.", "The strongest bonds set the cubic forces' share, which says little of a loosely held atom.", "The carriers' medians are weighted by the heat that each mode carries, and that of the free path needn't be the product of the other two. These medians follow whichever modes still carry the heat, so more scattering can raise them.", "The carriers' speed along a direction is only its part that way, and the figures that name no direction are of the mean.", "Branches are counted from the lowest at each wavevector.", "The phonons' mesh has 891 wavevectors, and a listed mode's share of the heat is that of all its equivalent wavevectors together. The modes nearest Γ also stand for the longer waves that the mesh misses, so their shares, and those of the lowest frequencies, depend on the mesh. The four-phonon rates are sampled at random, so the lifetime and share of a mode that is scattered mostly that way can be far off.", "Tunnelling between branches is in the conductivity, and is left out of the shares of the heat and of the medians.", "Wavevectors q are in the reciprocal axes of the conventional cell.", "The vibrations are calculated without spin–orbit coupling, which can shift them with such heavy atoms.", "The remaining notes are on the crystal's structure and ground state.", "Without spin–orbit coupling, the gap in r²SCAN+rVV10 of a compound of Pb, Bi or Po can be far wider than the real one, as it is in PbTe and Bi₂Te₃.", "With spin–orbit coupling a gap in r²SCAN+rVV10 is usually too narrow, so it needn't be nearer the real one than the gap without."], "caution": "Some of these results are doubtful; see the notes after them.", "structure": {"cell": {"a": 7.279, "c": 6.34}, "sites": [["Sr", "6h", 0.8455, 0.691, 0.25], ["Bi", "2c", "1/3", "2/3", 0.25], ["N", "2a", 0, 0, 0]], "relaxed_in": "r²SCAN+rVV10", "starting_structure": "a calculated one from the Alexandria database"}, "values": {"conductivity_W_per_m_K": 1.6, "conductivity_by_axis_W_per_m_K": {"a": 0.85, "b": 0.85, "c": 3.0}, "isotopically_pure_conductivity_W_per_m_K": 1.6, "conductivity_in_100_nm_grains_W_per_m_K": 1.4, "conductivity_by_axis_within_one_100_nm_grain_W_per_m_K": {"a": 0.72, "b": 0.72, "c": 2.8}, "frequency_below_which_heat_is_carried_in_100_nm_grains_cm-1": {"50%": 61, "90%": 325}, "percent_of_heat_by_the_lowest_three_branches_in_100_nm_grains": 40, "lattice_thermal_diffusivity_mm2_per_s": 1.1, "isochoric_heat_capacity_MJ_per_m3_K": 1.4, "heat_carriers": {"median_free_path_nm": 6.9, "median_speed_km_per_s": 2.2, "median_lifetime_ps": 2.8, "percent_of_heat_capacity_that_carries_half_the_heat": 4.1}, "heat_carriers_along_the_best_direction": {"median_speed_km_per_s": 2.4, "median_lifetime_ps": 2.1, "percent_of_heat_capacity_that_carries_half_the_heat": 3.3}, "heat_carriers_along_the_worst_direction": {"median_speed_km_per_s": 1.4, "median_lifetime_ps": 5.3, "percent_of_heat_capacity_that_carries_half_the_heat": 0.62}, "frequency_below_which_heat_is_carried_cm-1": {"50%": 52, "90%": 188}, "percent_of_heat_by_frequency_cm-1": {"0 to 50": 45, "50 to 100": 25, "100 to 150": 17, "150 to 200": 3, "200 to 250": 0, "250 to 300": 0, "300 to 350": 3, "350 to 400": 5, "over 400": 2}, "percent_of_heat_by_branch": {"1": 16, "2": 14, "3": 14, "4": 5, "5": 3, "6": 3, "7 to 30": 44}, "modes_that_carry_the_most_heat": [{"branch": 3, "at": "q = (1/9, 0, 0)", "equivalent_wavevectors": 6, "frequency_cm-1": 21, "speed_km_per_s": 3.5, "lifetime_ps": 24, "percent_of_heat": 3.9}, {"branch": 2, "at": "q = (1/9, 0, 1/11)", "equivalent_wavevectors": 12, "frequency_cm-1": 19, "speed_km_per_s": 2.5, "lifetime_ps": 20, "percent_of_heat": 2.8}, {"branch": 2, "at": "q = (1/9, 0, 0)", "equivalent_wavevectors": 6, "frequency_cm-1": 13, "speed_km_per_s": 2.2, "lifetime_ps": 30, "percent_of_heat": 1.9}, {"branch": 1, "at": "q = (2/9, 1/9, 1/11)", "equivalent_wavevectors": 24, "frequency_cm-1": 25, "speed_km_per_s": 3.4, "lifetime_ps": 4.6, "percent_of_heat": 1.8}, {"branch": 3, "at": "q = (1/9, 0, 1/11)", "equivalent_wavevectors": 12, "frequency_cm-1": 23, "speed_km_per_s": 2.9, "lifetime_ps": 9.9, "percent_of_heat": 1.8}, {"branch": 1, "at": "q = (1/3, 2/9, 1/11)", "equivalent_wavevectors": 24, "frequency_cm-1": 27, "speed_km_per_s": 4.1, "lifetime_ps": 3.0, "percent_of_heat": 1.6}, {"branch": 3, "at": "q = (1/9, 1/9, 1/11)", "equivalent_wavevectors": 12, "frequency_cm-1": 36, "speed_km_per_s": 3.0, "lifetime_ps": 8.6, "percent_of_heat": 1.3}, {"branch": 1, "at": "q = (1/9, 1/9, 1/11)", "equivalent_wavevectors": 12, "frequency_cm-1": 22, "speed_km_per_s": 3.2, "lifetime_ps": 6.7, "percent_of_heat": 1.3}], "heat_capacity_weighted_anharmonic_linewidth_percent_of_frequency": 5.7, "cubic_forces_at_classical_thermal_displacements_percent_of_harmonic": 22, "four_phonon_percent_of_heat_carrying_phonons_scattering": 22, "tunnelling_percent_of_conductivity": 11}, "ground_state": {"method": "r²SCAN+rVV10", "program": "dft", "energy_above_hull_meV_per_atom": 19, "magnetic_order": "none"}, "notes_on_the_results": {"notes": ["The conductivity would be 33% higher without four-phonon scattering, and 5% lower in the relaxation-time approximation.", "Our own correction for the longest sound waves, which phono3py's mesh samples poorly, gives 5% of the conductivity.", "The grains' walls are taken to scatter every phonon. The conductivity in grains includes 0.18 W/(m K) of tunnelling, which was calculated again with the walls' scattering added to the modes' widths. The values by axis within one grain include tunnelling.", "Tunnelling isn't calculated again for the mean values without four-phonon scattering and with one isotope of each element, but is held at 0.18 W/(m K).", "By the fitted force constants, the lowest optical mode at Γ is 47 cm⁻¹, moving the atoms mostly along c, with 57% of its kinetic energy on Bi and 42% on Sr; and the lowest mode of the waves that double the cell, at M, is 15 cm⁻¹, moving the atoms mostly along c, with 94% of its kinetic energy on Sr. Under 40 cm⁻¹ the fit can be off by tens of cm⁻¹, and can hide a weak instability. A mode can be low because its atoms are heavy, so these shares needn't show which atom is held most loosely.", "At 600 K its phonons are strongly damped. Heat then also shifts their frequencies, which is left out, and can change the value by a third or more.", "A separate calculation of its harmonic spectrum, by frozen waves, found no imaginary mode at its own wavevectors.", "The remaining notes are on the crystal's structure and ground state.", "The crystal lies 19 meV per atom above another structure of this formula, one from the Materials Project in space group Pm-3m."]}, "run_times": {"this_property": ["Drawing of randomly displaced supercells: 1 s on 4 vCPUs (AMD EPYC).", "r²SCAN+rVV10 single point, 72 runs: from 7 s (50 atoms, 4 k-points) to 28 s (50 atoms, 12 k-points) on 16 vCPUs (AMD EPYC), summing to 17 min.", "r²SCAN DFPT permittivity and Born charges with their ground state (10 atoms, 150 k-points, further k-points of its own for the field's response): 84 s on 16 vCPUs (AMD EPYC).", "phono3py and FourPhonon, phonon Boltzmann transport with three-phonon scattering and randomly sampled four-phonon processes, after a fit of force constants to given forces (10 atoms, 891 three-phonon q-points): 2.2 min on 16 vCPUs (AMD EPYC).", "Together these used 5.6 vCPU-hours."]}}